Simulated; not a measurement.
{"material": "amorphous Hf₀.₅La₀.₅O₁.₅N₀.₁₇ on 4H-SiC", "family": "amorphous insulators on GaN and silicon carbide", "design": {"channel": "4H-SiC", "host": "La", "guest": "Hf", "share": 0.5, "nitrogen": 0.1}, "what": "one periodic stack of amorphous Hf₀.₅La₀.₅O₁.₅N₀.₁₇ and 4H-SiC(0001), with two interfaces", "formula": "Hf17La17C120H24N7O61Si120", "method": "Quenched from the melt with the learned potential PET-MAD, and partly relaxed in r²SCAN with the channel's inner planes held. The barriers use this stack's line-up, HSE06 edges for the channel, and dielectric-dependent PBE0 edges for the vibrating glass. The channel is two mirrored halves, whose backs are capped with hydrogen and face each other across a gap.", "check_against_measurements": {"summary": "Barriers for holes were compared with 18 photoemission values from three groups, mostly of simple oxides on GaN. A change of insulator within one group's values was 0.63 eV off, against 1.03 eV for predicting no change, but among the metal oxides alone it was hardly better than predicting no change. Barriers for electrons failed the same check (1.6 eV off, no better than no change), and oxynitrides, the interface's own dipole and the other properties are unchecked.", "properties": {"barrier for holes": {"bar": "missed, with an error in a change of 0.63 eV, where 0.5 was allowed and predicting no change gives 1.03", "least_change_taken_as_resolved": "0.65 eV"}}, "failed": {"barrier for electrons": "an error in a change of 1.63 eV, against a bar of 0.50 and 1.60 for predicting no change"}}, "known_limit": "Against 12 measured cases on GaN and SiC, ten of this method's conduction edges were within about 0.8 eV, as often high as low. MgO's was about 3 eV too low, and that of an oxide of Al and Ti 1.5 eV too high. So a change in the barrier for electrons between insulators was no better than predicting none.", "caveats": ["By our own rule, a cell is partly crystallised if its cations' strongest Bragg peak is over half a perfect crystal's. Glassy ones have 0.15 to 0.4 of it, and some lie between.", "The hybrid's gaps of these glasses can miss those of real films by about 2 eV either way. Silica's is 9.9 eV against a measured 8.9 (Afanas'ev and Stesmans, 2000), and MgO's barriers on GaN are 2.3 eV for holes and 0.1 for electrons, against a measured 1.2 and 2.8 (Supardan and colleagues, 2019)."], "against_photoemission": "This very pair wasn't compared. In the check's Al₂Hf₂O₇ on 4H-SiC, the insulator's conduction edge over the channel's valence edge is 0.24 eV below one group's measured value, and the barrier for holes is 1.01 eV above one group's measured value. In the check's HfO₂ on 4H-SiC, the insulator's conduction edge over the channel's valence edge is 0.23 eV above one group's measured value, and the barrier for holes is 0.57 eV above one group's measured value. Nitrogen moves the valence edge, and this design may miss by another amount.", "quench_ps": 13.8, "partly_crystallised": false, "strongest_bragg_peak_of_the_cations": 0.376, "barriers_ev": {"electrons": 0.203, "holes": 1.583}, "r2scan_gap_at_one_k_point_ev": 1.991, "largest_force_left_ev_angstrom": 0.185, "structure_from_learned_potential": {"lattice_angstrom": [[9.228, 5.328, 0.0], [-9.228, 5.328, 0.0], [0.0, 0.0, 45.284]], "sites_fractional": [["Si", 0.0021, 0.5052, 0.603], ["Si", 0.1666, 0.8372, 0.6049], ["Si", 0.9992, 0.0007, 0.6059], ["Si", 0.168, 0.3334, 0.6063], ["Si", 0.3337, 0.6712, 0.6056], ["Si", 0.337, 0.171, 0.6053], ["Si", 0.5035, 0.503, 0.6051], ["Si", 0.6666, 0.8383, 0.6047], ["Si", 0.4978, 0.0017, 0.6051], ["Si", 0.67, 0.3369, 0.6064], ["Si", 0.8334, 0.6701, 0.605], ["Si", 0.8331, 0.1686, 0.6043], ["C", 0.1689, 0.6713, 0.591], ["C", 0.3326, 0.0022, 0.5911], ["C", 0.1666, 0.1674, 0.5921], ["C", 0.334, 0.5024, 0.5923], ["C", 0.4992, 0.8354, 0.5913], ["C", 0.5041, 0.337, 0.5916], ["C", 0.6677, 0.6707, 0.5913], ["C", 0.8348, 0.0032, 0.5911], ["C", 0.6667, 0.1691, 0.5916], ["C", 0.834, 0.5035, 0.5913], ["C", 0.9998, 0.8354, 0.5913], ["C", 0.0016, 0.3356, 0.5915], ["Si", 0.1674, 0.6678, 0.5493], ["Si", 0.333, 0.0003, 0.5496], ["Si", 0.1664, 0.1667, 0.55], ["Si", 0.3333, 0.5003, 0.55], ["Si", 0.4996, 0.8334, 0.5496], ["Si", 0.5009, 0.3339, 0.5498], ["Si", 0.6667, 0.6672, 0.5496], ["Si", 0.8338, 0.0006, 0.5495], ["Si", 0.6664, 0.1672, 0.5497], ["Si", 0.8329, 0.5005, 0.5495], ["Si", 1.0, 0.8338, 0.5496], ["Si", 0.0005, 0.3334, 0.5495], ["C", 0.1667, 0.5, 0.5358], ["C", 0.3333, 0.8333, 0.5358], ["C", 0.1667, 1.0, 0.5358], ["C", 0.3333, 0.3333, 0.5358], ["C", 0.5, 0.6667, 0.5358], ["C", 0.5, 0.1667, 0.5358], ["C", 0.6667, 0.5, 0.5358], ["C", 0.8333, 0.8333, 0.5358], ["C", 0.6667, 1.0, 0.5358], ["C", 0.8333, 0.3333, 0.5358], ["C", 0.0, 0.6667, 0.5358], ["C", 0.0, 0.1667, 0.5358], ["Si", 0.1667, 0.5, 0.494], ["Si", 0.3333, 0.8333, 0.494], ["Si", 0.1667, 1.0, 0.494], ["Si", 0.3333, 0.3333, 0.494], ["Si", 0.5, 0.6667, 0.494], ["Si", 0.5, 0.1667, 0.494], ["Si", 0.6667, 0.5, 0.494], ["Si", 0.8333, 0.8333, 0.494], ["Si", 0.6667, 1.0, 0.494], ["Si", 0.8333, 0.3333, 0.494], ["Si", 0.0, 0.6667, 0.494], ["Si", 0.0, 0.1667, 0.494], ["C", 0.1667, 0.6667, 0.48], ["C", 0.3333, 0.0, 0.48], ["C", 0.1667, 0.1667, 0.48], ["C", 0.3333, 0.5, 0.48], ["C", 0.5, 0.8333, 0.48], ["C", 0.5, 0.3333, 0.48], ["C", 0.6667, 0.6667, 0.48], ["C", 0.8333, 0.0, 0.48], ["C", 0.6667, 0.1667, 0.48], ["C", 0.8333, 0.5, 0.48], ["C", 0.0, 0.8333, 0.48], ["C", 0.0, 0.3333, 0.48], ["Si", 0.1667, 0.6667, 0.4383], ["Si", 0.3333, 0.0, 0.4383], ["Si", 0.1667, 0.1667, 0.4383], ["Si", 0.3333, 0.5, 0.4383], ["Si", 0.5, 0.8333, 0.4383], ["Si", 0.5, 0.3333, 0.4383], ["Si", 0.6667, 0.6667, 0.4383], ["Si", 0.8333, 0.0, 0.4383], ["Si", 0.6667, 0.1667, 0.4383], ["Si", 0.8333, 0.5, 0.4383], ["Si", 0.0, 0.8333, 0.4383], ["Si", 0.0, 0.3333, 0.4383], ["C", 1.0, 0.5, 0.4246], ["C", 0.1667, 0.8333, 0.4246], ["C", 0.0, 0.0, 0.4246], ["C", 0.1667, 0.3333, 0.4246], ["C", 0.3333, 0.6667, 0.4246], ["C", 0.3333, 0.1667, 0.4246], ["C", 0.5, 0.5, 0.4246], ["C", 0.6667, 0.8333, 0.4246], ["C", 0.5, 1.0, 0.4246], ["C", 0.6667, 0.3333, 0.4246], ["C", 0.8333, 0.6667, 0.4246], ["C", 0.8333, 0.1667, 0.4246], ["Si", 1.0, 0.5, 0.3828], ["Si", 0.1667, 0.8333, 0.3828], ["Si", 0.0, 0.0, 0.3828], ["Si", 0.1667, 0.3333, 0.3828], ["Si", 0.3333, 0.6667, 0.3828], ["Si", 0.3333, 0.1667, 0.3828], ["Si", 0.5, 0.5, 0.3828], ["Si", 0.6667, 0.8333, 0.3828], ["Si", 0.5, 1.0, 0.3828], ["Si", 0.6667, 0.3333, 0.3828], ["Si", 0.8333, 0.6667, 0.3828], ["Si", 0.8333, 0.1667, 0.3828], ["C", 0.1667, 0.6667, 0.3688], ["C", 0.3333, 0.0, 0.3688], ["C", 0.1667, 0.1667, 0.3688], ["C", 0.3333, 0.5, 0.3688], ["C", 0.5, 0.8333, 0.3688], ["C", 0.5, 0.3333, 0.3688], ["C", 0.6667, 0.6667, 0.3688], ["C", 0.8333, 0.0, 0.3688], ["C", 0.6667, 0.1667, 0.3688], ["C", 0.8333, 0.5, 0.3688], ["C", 0.0, 0.8333, 0.3688], ["C", 0.0, 0.3333, 0.3688], ["H", 0.1667, 0.6667, 0.3452], ["H", 0.3333, 0.0, 0.3452], ["H", 0.1667, 0.1667, 0.3452], ["H", 0.3333, 0.5, 0.3452], ["H", 0.5, 0.8333, 0.3452], ["H", 0.5, 0.3333, 0.3452], ["H", 0.6667, 0.6667, 0.3452], ["H", 0.8333, 0.0, 0.3452], ["H", 0.6667, 0.1667, 0.3452], ["H", 0.8333, 0.5, 0.3452], ["H", 0.0, 0.8333, 0.3452], ["H", 0.0, 0.3333, 0.3452], ["Si", 0.0033, 0.4993, 0.9996], ["Si", 0.1639, 0.8286, 0.0001], ["Si", 0.9988, 1.0, 0.9979], ["Si", 0.175, 0.337, 0.0006], ["Si", 0.3333, 0.6643, 0.0013], ["Si", 0.3329, 0.1649, 0.9985], ["Si", 0.5049, 0.5066, 0.9998], ["Si", 0.6649, 0.8374, 1.0], ["Si", 0.4927, 0.9921, 0.0004], ["Si", 0.6684, 0.3351, 0.9966], ["Si", 0.8322, 0.6693, 0.0002], ["Si", 0.8382, 0.1683, 0.0006], ["C", 0.1664, 0.6655, 0.0143], ["C", 0.3304, 0.9985, 0.0135], ["C", 0.1674, 0.1656, 0.013], ["C", 0.337, 0.5003, 0.0147], ["C", 0.4987, 0.8323, 0.0148], ["C", 0.5014, 0.3337, 0.0117], ["C", 0.6682, 0.6714, 0.0141], ["C", 0.8349, 0.0012, 0.0135], ["C", 0.666, 0.1657, 0.0114], ["C", 0.8334, 0.4998, 0.0125], ["C", 1.0, 0.8347, 0.0132], ["C", 0.0043, 0.3338, 0.0138], ["Si", 0.1663, 0.6666, 0.0558], ["Si", 0.3325, 0.9998, 0.0555], ["Si", 0.1667, 0.1662, 0.0552], ["Si", 0.334, 0.4998, 0.056], ["Si", 0.4999, 0.8332, 0.056], ["Si", 0.5004, 0.3333, 0.0547], ["Si", 0.6668, 0.6676, 0.0557], ["Si", 0.8339, 0.0001, 0.0555], ["Si", 0.6665, 0.1668, 0.0548], ["Si", 0.8329, 0.4997, 0.0549], ["Si", 1.0, 0.8339, 0.0553], ["Si", 0.0009, 0.3334, 0.0557], ["C", 0.1667, 0.5, 0.0694], ["C", 0.3333, 0.8333, 0.0694], ["C", 0.1667, 1.0, 0.0694], ["C", 0.3333, 0.3333, 0.0694], ["C", 0.5, 0.6667, 0.0694], ["C", 0.5, 0.1667, 0.0694], ["C", 0.6667, 0.5, 0.0694], ["C", 0.8333, 0.8333, 0.0694], ["C", 0.6667, 1.0, 0.0694], ["C", 0.8333, 0.3333, 0.0694], ["C", 0.0, 0.6667, 0.0694], ["C", 0.0, 0.1667, 0.0694], ["Si", 0.1667, 0.5, 0.1112], ["Si", 0.3333, 0.8333, 0.1112], ["Si", 0.1667, 1.0, 0.1112], ["Si", 0.3333, 0.3333, 0.1112], ["Si", 0.5, 0.6667, 0.1112], ["Si", 0.5, 0.1667, 0.1112], ["Si", 0.6667, 0.5, 0.1112], ["Si", 0.8333, 0.8333, 0.1112], ["Si", 0.6667, 1.0, 0.1112], ["Si", 0.8333, 0.3333, 0.1112], ["Si", 0.0, 0.6667, 0.1112], ["Si", 0.0, 0.1667, 0.1112], ["C", 0.1667, 0.6667, 0.1251], ["C", 0.3333, 0.0, 0.1251], ["C", 0.1667, 0.1667, 0.1251], ["C", 0.3333, 0.5, 0.1251], ["C", 0.5, 0.8333, 0.1251], ["C", 0.5, 0.3333, 0.1251], ["C", 0.6667, 0.6667, 0.1251], ["C", 0.8333, 0.0, 0.1251], ["C", 0.6667, 0.1667, 0.1251], ["C", 0.8333, 0.5, 0.1251], ["C", 0.0, 0.8333, 0.1251], ["C", 0.0, 0.3333, 0.1251], ["Si", 0.1667, 0.6667, 0.1668], ["Si", 0.3333, 0.0, 0.1668], ["Si", 0.1667, 0.1667, 0.1668], ["Si", 0.3333, 0.5, 0.1668], ["Si", 0.5, 0.8333, 0.1668], ["Si", 0.5, 0.3333, 0.1668], ["Si", 0.6667, 0.6667, 0.1668], ["Si", 0.8333, 0.0, 0.1668], ["Si", 0.6667, 0.1667, 0.1668], ["Si", 0.8333, 0.5, 0.1668], ["Si", 0.0, 0.8333, 0.1668], ["Si", 0.0, 0.3333, 0.1668], ["C", 1.0, 0.5, 0.1806], ["C", 0.1667, 0.8333, 0.1806], ["C", 0.0, 0.0, 0.1806], ["C", 0.1667, 0.3333, 0.1806], ["C", 0.3333, 0.6667, 0.1806], ["C", 0.3333, 0.1667, 0.1806], ["C", 0.5, 0.5, 0.1806], ["C", 0.6667, 0.8333, 0.1806], ["C", 0.5, 1.0, 0.1806], ["C", 0.6667, 0.3333, 0.1806], ["C", 0.8333, 0.6667, 0.1806], ["C", 0.8333, 0.1667, 0.1806], ["Si", 1.0, 0.5, 0.2224], ["Si", 0.1667, 0.8333, 0.2224], ["Si", 0.0, 0.0, 0.2224], ["Si", 0.1667, 0.3333, 0.2224], ["Si", 0.3333, 0.6667, 0.2224], ["Si", 0.3333, 0.1667, 0.2224], ["Si", 0.5, 0.5, 0.2224], ["Si", 0.6667, 0.8333, 0.2224], ["Si", 0.5, 1.0, 0.2224], ["Si", 0.6667, 0.3333, 0.2224], ["Si", 0.8333, 0.6667, 0.2224], ["Si", 0.8333, 0.1667, 0.2224], ["C", 0.1667, 0.6667, 0.2363], ["C", 0.3333, 0.0, 0.2363], ["C", 0.1667, 0.1667, 0.2363], ["C", 0.3333, 0.5, 0.2363], ["C", 0.5, 0.8333, 0.2363], ["C", 0.5, 0.3333, 0.2363], ["C", 0.6667, 0.6667, 0.2363], ["C", 0.8333, 0.0, 0.2363], ["C", 0.6667, 0.1667, 0.2363], ["C", 0.8333, 0.5, 0.2363], ["C", 0.0, 0.8333, 0.2363], ["C", 0.0, 0.3333, 0.2363], ["H", 0.1667, 0.6667, 0.26], ["H", 0.3333, 0.0, 0.26], ["H", 0.1667, 0.1667, 0.26], ["H", 0.3333, 0.5, 0.26], ["H", 0.5, 0.8333, 0.26], ["H", 0.5, 0.3333, 0.26], ["H", 0.6667, 0.6667, 0.26], ["H", 0.8333, 0.0, 0.26], ["H", 0.6667, 0.1667, 0.26], ["H", 0.8333, 0.5, 0.26], ["H", 0.0, 0.8333, 0.26], ["H", 0.0, 0.3333, 0.26], ["O", 0.3084, 0.6068, 0.8193], ["La", 0.0776, 0.1508, 0.7433], ["La", 0.3357, 0.7439, 0.9242], ["O", 0.6623, 0.8532, 0.9641], ["Hf", 0.7485, 0.5008, 0.6758], ["Hf", 0.4387, 0.2489, 0.8238], ["N", 0.9981, 0.0062, 0.959], ["Hf", 0.749, 0.8152, 0.7333], ["O", 0.1578, 0.8216, 0.9634], ["O", 0.4275, 0.0492, 0.813], ["O", 0.5997, 0.8915, 0.8149], ["Hf", 0.8136, 0.8327, 0.669], ["O", 0.9912, 0.8218, 0.9109], ["O", 0.8524, 0.1749, 0.9632], ["O", 0.7728, 0.6806, 0.8174], ["O", 0.8382, 0.1773, 0.6411], ["O", 0.6165, 0.7116, 0.8628], ["O", 0.7591, 0.1415, 0.8475], ["O", 0.3029, 0.1825, 0.7226], ["O", 0.6868, 0.3484, 0.6425], ["La", 0.2752, 0.6028, 0.7404], ["O", 0.5167, 0.5239, 0.9639], ["O", 0.9632, 0.2215, 0.8998], ["La", 0.3563, 0.0353, 0.7575], ["O", 0.6501, 0.3585, 0.8355], ["O", 0.6991, 0.8994, 0.697], ["O", 0.4949, 0.0001, 0.6408], ["O", 0.1718, 0.1588, 0.91], ["O", 0.5471, 0.6773, 0.7477], ["Hf", 0.0284, 0.1932, 0.9404], ["O", 0.171, 0.5237, 0.6882], ["O", 0.8779, 0.2552, 0.6994], ["Hf", 0.6822, 0.5491, 0.8564], ["N", 0.1131, 0.944, 0.7633], ["O", 0.8278, 0.676, 0.9639], ["O", 0.0061, 0.511, 0.6395], ["O", 0.1555, 0.3616, 0.8519], ["O", 0.694, 0.6409, 0.6936], ["La", 0.9318, 0.3814, 0.8646], ["La", 0.5543, 0.6584, 0.7981], ["La", 0.1233, 0.7962, 0.8716], ["O", 0.9883, 0.9839, 0.6423], ["N", 0.9451, 0.5782, 0.6948], ["La", 0.0105, 0.9326, 0.8088], ["O", 0.3698, 0.4749, 0.7057], ["O", 0.6681, 0.5274, 0.9015], ["O", 0.1883, 0.3409, 0.9636], ["O", 0.1031, 0.6034, 0.8973], ["O", 0.4742, 0.9732, 0.9641], ["O", 0.0426, 0.36, 0.7495], ["Hf", 0.8911, 0.4067, 0.731], ["O", 0.2949, 0.9465, 0.908], ["O", 0.8268, 0.6734, 0.6417], ["La", 0.6469, 0.1101, 0.9354], ["O", 0.0442, 0.174, 0.7977], ["O", 0.9768, 0.3976, 0.8132], ["Hf", 0.3872, 0.5772, 0.861], ["O", 0.3423, 0.1746, 0.6406], ["La", 0.7525, 0.7874, 0.9274], ["Hf", 0.0011, 0.3516, 0.6641], ["O", 0.6694, 0.3557, 0.7091], ["Hf", 0.1598, 0.3899, 0.8052], ["La", 0.6459, 0.0644, 0.6773], ["Hf", 0.6679, 0.9305, 0.8598], ["La", 0.4298, 0.3794, 0.9272], ["O", 0.4399, 0.2765, 0.7816], ["Hf", 0.0871, 0.1606, 0.8699], ["O", 0.331, 0.6557, 0.966], ["N", 0.2226, 0.8433, 0.7064], ["Hf", 0.0222, 0.7771, 0.7316], ["O", 0.9024, 0.987, 0.8568], ["O", 0.8928, 0.5798, 0.8572], ["O", 0.3629, 0.537, 0.9034], ["O", 0.8228, 0.9802, 0.7614], ["O", 0.6747, 0.8525, 0.6406], ["N", 0.1671, 0.3354, 0.6451], ["O", 0.2155, 0.1166, 0.8429], ["La", 0.8876, 0.5543, 0.7974], ["O", 0.0077, 0.4945, 0.9639], ["La", 0.7818, 0.143, 0.7953], ["La", 0.205, 0.0432, 0.6774], ["O", 0.3082, 0.4479, 0.773], ["Hf", 0.1651, 0.9751, 0.9364], ["La", 0.899, 0.56, 0.9318], ["La", 0.5053, 0.4193, 0.7355], ["O", 0.6734, 0.3336, 0.9595], ["O", 0.5048, 0.5075, 0.6414], ["O", 0.3673, 0.8171, 0.7722], ["O", 0.767, 0.3291, 0.7668], ["O", 0.4194, 0.8017, 0.8611], ["O", 0.8168, 0.6841, 0.753], ["Hf", 0.3634, 0.8349, 0.816], ["O", 0.0274, 0.6011, 0.753], ["O", 0.1606, 0.8331, 0.6413], ["N", 0.4574, 0.4493, 0.8397], ["O", 0.325, 0.1549, 0.9615], ["Hf", 0.3446, 0.5073, 0.6645], ["O", 0.3265, 0.6703, 0.6426], ["Hf", 0.145, 0.6931, 0.6739], ["N", 0.9573, 0.9046, 0.7059], ["O", 0.1498, 0.7846, 0.82], ["O", 0.6455, 0.9376, 0.9039]]}, "structure_after_r2scan": {"lattice_angstrom": [[9.228, 5.328, 0.0], [-9.228, 5.328, 0.0], [0.0, 0.0, 45.284]], "sites_fractional": [["Si", 0.0004, 0.5026, 0.6033], ["Si", 0.1656, 0.8345, 0.605], ["Si", 0.9975, 0.9976, 0.6062], ["Si", 0.1663, 0.3303, 0.6062], ["Si", 0.3326, 0.6689, 0.6058], ["Si", 0.3355, 0.169, 0.6056], ["Si", 0.5025, 0.5009, 0.605], ["Si", 0.6657, 0.8368, 0.6051], ["Si", 0.4963, 0.9999, 0.6054], ["Si", 0.6679, 0.3344, 0.6062], ["Si", 0.8322, 0.6675, 0.6051], ["Si", 0.8318, 0.1669, 0.6042], ["C", 0.1676, 0.6689, 0.5912], ["C", 0.3316, 0.0005, 0.5913], ["C", 0.1651, 0.1648, 0.5922], ["C", 0.333, 0.5004, 0.5924], ["C", 0.4983, 0.8337, 0.5917], ["C", 0.5023, 0.335, 0.5916], ["C", 0.6669, 0.6693, 0.5915], ["C", 0.8338, 0.0015, 0.5914], ["C", 0.6653, 0.1669, 0.5917], ["C", 0.833, 0.5015, 0.5914], ["C", 0.9988, 0.8331, 0.5916], ["C", 0.0004, 0.3339, 0.5915], ["Si", 0.1673, 0.6674, 0.5494], ["Si", 0.3329, 0.0, 0.5497], ["Si", 0.166, 0.1661, 0.5501], ["Si", 0.3331, 0.4999, 0.55], ["Si", 0.4995, 0.8331, 0.5498], ["Si", 0.5006, 0.3335, 0.5499], ["Si", 0.6667, 0.6671, 0.5497], ["Si", 0.8336, 0.0002, 0.5496], ["Si", 0.6661, 0.1667, 0.5498], ["Si", 0.8328, 0.5002, 0.5496], ["Si", 0.9998, 0.8334, 0.5497], ["Si", 0.0003, 0.3331, 0.5495], ["C", 0.1667, 0.5, 0.5358], ["C", 0.3333, 0.8333, 0.5358], ["C", 0.1667, 1.0, 0.5358], ["C", 0.3333, 0.3333, 0.5358], ["C", 0.5, 0.6667, 0.5358], ["C", 0.5, 0.1667, 0.5358], ["C", 0.6667, 0.5, 0.5358], ["C", 0.8333, 0.8333, 0.5358], ["C", 0.6667, 1.0, 0.5358], ["C", 0.8333, 0.3333, 0.5358], ["C", 0.0, 0.6667, 0.5358], ["C", 0.0, 0.1667, 0.5358], ["Si", 0.1667, 0.5, 0.494], ["Si", 0.3333, 0.8333, 0.494], ["Si", 0.1667, 1.0, 0.494], ["Si", 0.3333, 0.3333, 0.494], ["Si", 0.5, 0.6667, 0.494], ["Si", 0.5, 0.1667, 0.494], ["Si", 0.6667, 0.5, 0.494], ["Si", 0.8333, 0.8333, 0.494], ["Si", 0.6667, 1.0, 0.494], ["Si", 0.8333, 0.3333, 0.494], ["Si", 0.0, 0.6667, 0.494], ["Si", 0.0, 0.1667, 0.494], ["C", 0.1667, 0.6667, 0.48], ["C", 0.3333, 0.0, 0.48], ["C", 0.1667, 0.1667, 0.48], ["C", 0.3333, 0.5, 0.48], ["C", 0.5, 0.8333, 0.48], ["C", 0.5, 0.3333, 0.48], ["C", 0.6667, 0.6667, 0.48], ["C", 0.8333, 0.0, 0.48], ["C", 0.6667, 0.1667, 0.48], ["C", 0.8333, 0.5, 0.48], ["C", 0.0, 0.8333, 0.48], ["C", 0.0, 0.3333, 0.48], ["Si", 0.1667, 0.6667, 0.4383], ["Si", 0.3333, 0.0, 0.4383], ["Si", 0.1667, 0.1667, 0.4383], ["Si", 0.3333, 0.5, 0.4383], ["Si", 0.5, 0.8333, 0.4383], ["Si", 0.5, 0.3333, 0.4383], ["Si", 0.6667, 0.6667, 0.4383], ["Si", 0.8333, 0.0, 0.4383], ["Si", 0.6667, 0.1667, 0.4383], ["Si", 0.8333, 0.5, 0.4383], ["Si", 0.0, 0.8333, 0.4383], ["Si", 0.0, 0.3333, 0.4383], ["C", 1.0, 0.5, 0.4246], ["C", 0.1667, 0.8333, 0.4246], ["C", 0.0, 0.0, 0.4246], ["C", 0.1667, 0.3333, 0.4246], ["C", 0.3333, 0.6667, 0.4246], ["C", 0.3333, 0.1667, 0.4246], ["C", 0.5, 0.5, 0.4246], ["C", 0.6667, 0.8333, 0.4246], ["C", 0.5, 1.0, 0.4246], ["C", 0.6667, 0.3333, 0.4246], ["C", 0.8333, 0.6667, 0.4246], ["C", 0.8333, 0.1667, 0.4246], ["Si", 1.0, 0.5, 0.3828], ["Si", 0.1667, 0.8333, 0.3828], ["Si", 0.0, 0.0, 0.3828], ["Si", 0.1667, 0.3333, 0.3828], ["Si", 0.3333, 0.6667, 0.3828], ["Si", 0.3333, 0.1667, 0.3828], ["Si", 0.5, 0.5, 0.3828], ["Si", 0.6667, 0.8333, 0.3828], ["Si", 0.5, 1.0, 0.3828], ["Si", 0.6667, 0.3333, 0.3828], ["Si", 0.8333, 0.6667, 0.3828], ["Si", 0.8333, 0.1667, 0.3828], ["C", 0.1667, 0.6667, 0.3688], ["C", 0.3333, 0.0, 0.3688], ["C", 0.1667, 0.1667, 0.3688], ["C", 0.3333, 0.5, 0.3688], ["C", 0.5, 0.8333, 0.3688], ["C", 0.5, 0.3333, 0.3688], ["C", 0.6667, 0.6667, 0.3688], ["C", 0.8333, 0.0, 0.3688], ["C", 0.6667, 0.1667, 0.3688], ["C", 0.8333, 0.5, 0.3688], ["C", 0.0, 0.8333, 0.3688], ["C", 0.0, 0.3333, 0.3688], ["H", 0.1667, 0.6667, 0.3452], ["H", 0.3333, 0.0, 0.3452], ["H", 0.1667, 0.1667, 0.3452], ["H", 0.3333, 0.5, 0.3452], ["H", 0.5, 0.8333, 0.3452], ["H", 0.5, 0.3333, 0.3452], ["H", 0.6667, 0.6667, 0.3452], ["H", 0.8333, 0.0, 0.3452], ["H", 0.6667, 0.1667, 0.3452], ["H", 0.8333, 0.5, 0.3452], ["H", 0.0, 0.8333, 0.3452], ["H", 0.0, 0.3333, 0.3452], ["Si", 0.0035, 0.4995, 0.9997], ["Si", 0.1638, 0.8277, 0.0006], ["Si", 0.9971, 0.9976, 0.9987], ["Si", 0.1728, 0.335, 0.0005], ["Si", 0.334, 0.6646, 0.0011], ["Si", 0.3297, 0.1612, 0.9983], ["Si", 0.5041, 0.5054, 0.9993], ["Si", 0.6652, 0.8379, 0.0004], ["Si", 0.4927, 0.9923, 0.0005], ["Si", 0.6668, 0.3302, 0.9967], ["Si", 0.8316, 0.6664, 0.0005], ["Si", 0.8375, 0.1674, 0.0011], ["C", 0.1669, 0.6649, 0.0144], ["C", 0.33, 0.9976, 0.0137], ["C", 0.1663, 0.1645, 0.0132], ["C", 0.3363, 0.4993, 0.0143], ["C", 0.4985, 0.832, 0.0149], ["C", 0.4998, 0.3318, 0.0111], ["C", 0.6675, 0.6702, 0.0139], ["C", 0.8343, 0.0005, 0.0142], ["C", 0.6656, 0.1639, 0.0122], ["C", 0.8324, 0.4973, 0.0126], ["C", 0.9991, 0.8323, 0.0136], ["C", 0.0037, 0.3337, 0.0139], ["Si", 0.1665, 0.6664, 0.0557], ["Si", 0.3325, 0.9996, 0.0554], ["Si", 0.1665, 0.1659, 0.0551], ["Si", 0.3339, 0.4996, 0.0557], ["Si", 0.4997, 0.833, 0.0559], ["Si", 0.4999, 0.3328, 0.0544], ["Si", 0.6665, 0.6674, 0.0555], ["Si", 0.8338, 1.0, 0.0556], ["Si", 0.6663, 0.1663, 0.0549], ["Si", 0.8327, 0.4991, 0.0549], ["Si", 0.9998, 0.8335, 0.0554], ["Si", 0.0009, 0.3335, 0.0556], ["C", 0.1667, 0.5, 0.0694], ["C", 0.3333, 0.8333, 0.0694], ["C", 0.1667, 1.0, 0.0694], ["C", 0.3333, 0.3333, 0.0694], ["C", 0.5, 0.6667, 0.0694], ["C", 0.5, 0.1667, 0.0694], ["C", 0.6667, 0.5, 0.0694], ["C", 0.8333, 0.8333, 0.0694], ["C", 0.6667, 1.0, 0.0694], ["C", 0.8333, 0.3333, 0.0694], ["C", 0.0, 0.6667, 0.0694], ["C", 0.0, 0.1667, 0.0694], ["Si", 0.1667, 0.5, 0.1112], ["Si", 0.3333, 0.8333, 0.1112], ["Si", 0.1667, 1.0, 0.1112], ["Si", 0.3333, 0.3333, 0.1112], ["Si", 0.5, 0.6667, 0.1112], ["Si", 0.5, 0.1667, 0.1112], ["Si", 0.6667, 0.5, 0.1112], ["Si", 0.8333, 0.8333, 0.1112], ["Si", 0.6667, 1.0, 0.1112], ["Si", 0.8333, 0.3333, 0.1112], ["Si", 0.0, 0.6667, 0.1112], ["Si", 0.0, 0.1667, 0.1112], ["C", 0.1667, 0.6667, 0.1251], ["C", 0.3333, 0.0, 0.1251], ["C", 0.1667, 0.1667, 0.1251], ["C", 0.3333, 0.5, 0.1251], ["C", 0.5, 0.8333, 0.1251], ["C", 0.5, 0.3333, 0.1251], ["C", 0.6667, 0.6667, 0.1251], ["C", 0.8333, 0.0, 0.1251], ["C", 0.6667, 0.1667, 0.1251], ["C", 0.8333, 0.5, 0.1251], ["C", 0.0, 0.8333, 0.1251], ["C", 0.0, 0.3333, 0.1251], ["Si", 0.1667, 0.6667, 0.1668], ["Si", 0.3333, 0.0, 0.1668], ["Si", 0.1667, 0.1667, 0.1668], ["Si", 0.3333, 0.5, 0.1668], ["Si", 0.5, 0.8333, 0.1668], ["Si", 0.5, 0.3333, 0.1668], ["Si", 0.6667, 0.6667, 0.1668], ["Si", 0.8333, 0.0, 0.1668], ["Si", 0.6667, 0.1667, 0.1668], ["Si", 0.8333, 0.5, 0.1668], ["Si", 0.0, 0.8333, 0.1668], ["Si", 0.0, 0.3333, 0.1668], ["C", 1.0, 0.5, 0.1806], ["C", 0.1667, 0.8333, 0.1806], ["C", 0.0, 0.0, 0.1806], ["C", 0.1667, 0.3333, 0.1806], ["C", 0.3333, 0.6667, 0.1806], ["C", 0.3333, 0.1667, 0.1806], ["C", 0.5, 0.5, 0.1806], ["C", 0.6667, 0.8333, 0.1806], ["C", 0.5, 1.0, 0.1806], ["C", 0.6667, 0.3333, 0.1806], ["C", 0.8333, 0.6667, 0.1806], ["C", 0.8333, 0.1667, 0.1806], ["Si", 1.0, 0.5, 0.2224], ["Si", 0.1667, 0.8333, 0.2224], ["Si", 0.0, 0.0, 0.2224], ["Si", 0.1667, 0.3333, 0.2224], ["Si", 0.3333, 0.6667, 0.2224], ["Si", 0.3333, 0.1667, 0.2224], ["Si", 0.5, 0.5, 0.2224], ["Si", 0.6667, 0.8333, 0.2224], ["Si", 0.5, 1.0, 0.2224], ["Si", 0.6667, 0.3333, 0.2224], ["Si", 0.8333, 0.6667, 0.2224], ["Si", 0.8333, 0.1667, 0.2224], ["C", 0.1667, 0.6667, 0.2363], ["C", 0.3333, 0.0, 0.2363], ["C", 0.1667, 0.1667, 0.2363], ["C", 0.3333, 0.5, 0.2363], ["C", 0.5, 0.8333, 0.2363], ["C", 0.5, 0.3333, 0.2363], ["C", 0.6667, 0.6667, 0.2363], ["C", 0.8333, 0.0, 0.2363], ["C", 0.6667, 0.1667, 0.2363], ["C", 0.8333, 0.5, 0.2363], ["C", 0.0, 0.8333, 0.2363], ["C", 0.0, 0.3333, 0.2363], ["H", 0.1667, 0.6667, 0.26], ["H", 0.3333, 0.0, 0.26], ["H", 0.1667, 0.1667, 0.26], ["H", 0.3333, 0.5, 0.26], ["H", 0.5, 0.8333, 0.26], ["H", 0.5, 0.3333, 0.26], ["H", 0.6667, 0.6667, 0.26], ["H", 0.8333, 0.0, 0.26], ["H", 0.6667, 0.1667, 0.26], ["H", 0.8333, 0.5, 0.26], ["H", 0.0, 0.8333, 0.26], ["H", 0.0, 0.3333, 0.26], ["O", 0.2782, 0.5701, 0.8172], ["La", 0.0651, 0.1276, 0.7427], ["La", 0.3045, 0.7156, 0.9231], ["O", 0.6653, 0.8586, 0.9645], ["Hf", 0.745, 0.4931, 0.6755], ["Hf", 0.4084, 0.2119, 0.8249], ["N", 0.9938, 0.0004, 0.9601], ["Hf", 0.7365, 0.7924, 0.7337], ["O", 0.1562, 0.8205, 0.9641], ["O", 0.3973, 0.0116, 0.8129], ["O", 0.5733, 0.8588, 0.8145], ["Hf", 0.8098, 0.8245, 0.6691], ["O", 0.9675, 0.8026, 0.9118], ["O", 0.8539, 0.1739, 0.964], ["O", 0.7409, 0.6359, 0.8167], ["O", 0.8376, 0.1758, 0.6412], ["O", 0.5848, 0.6741, 0.8604], ["O", 0.7319, 0.1052, 0.8474], ["O", 0.2935, 0.1643, 0.7227], ["O", 0.6833, 0.3439, 0.6423], ["La", 0.2699, 0.5844, 0.7398], ["O", 0.5174, 0.5228, 0.9631], ["O", 0.9301, 0.1864, 0.9009], ["La", 0.343, 0.0102, 0.7573], ["O", 0.6087, 0.307, 0.8417], ["O", 0.695, 0.8904, 0.6986], ["O", 0.4922, 0.9979, 0.6413], ["O", 0.1557, 0.1423, 0.9093], ["O", 0.5359, 0.6548, 0.7476], ["Hf", 0.0228, 0.182, 0.9404], ["O", 0.1702, 0.5166, 0.6885], ["O", 0.8901, 0.2459, 0.7014], ["Hf", 0.6506, 0.5099, 0.8565], ["N", 0.1032, 0.9257, 0.7631], ["O", 0.8245, 0.6672, 0.9644], ["O", 0.0038, 0.5047, 0.64], ["O", 0.1261, 0.3295, 0.8516], ["O", 0.6898, 0.6314, 0.6938], ["La", 0.9054, 0.3495, 0.8648], ["La", 0.5287, 0.6242, 0.7986], ["La", 0.0881, 0.7708, 0.871], ["O", 0.9844, 0.9786, 0.6428], ["N", 0.9416, 0.5691, 0.6947], ["La", 0.9753, 0.904, 0.8062], ["O", 0.3624, 0.4556, 0.705], ["O", 0.6443, 0.5003, 0.9019], ["O", 0.1823, 0.334, 0.9635], ["O", 0.0729, 0.5764, 0.897], ["O", 0.4751, 0.9771, 0.9643], ["O", 0.0377, 0.3459, 0.756], ["Hf", 0.8787, 0.3906, 0.7309], ["O", 0.2654, 0.917, 0.9063], ["O", 0.8251, 0.6678, 0.642], ["La", 0.6486, 0.0847, 0.9345], ["O", 0.0334, 0.1469, 0.7973], ["O", 0.9428, 0.3598, 0.8139], ["Hf", 0.35, 0.5362, 0.86], ["O", 0.3397, 0.1731, 0.6411], ["La", 0.7254, 0.7583, 0.9289], ["Hf", 0.9998, 0.3446, 0.6643], ["O", 0.6717, 0.3427, 0.7085], ["Hf", 0.1296, 0.3618, 0.7999], ["La", 0.6467, 0.0544, 0.6765], ["Hf", 0.6394, 0.8913, 0.8592], ["La", 0.4123, 0.361, 0.9285], ["O", 0.4323, 0.2504, 0.7823], ["Hf", 0.0605, 0.1303, 0.8693], ["O", 0.3372, 0.6586, 0.9658], ["N", 0.2175, 0.8306, 0.7069], ["Hf", 0.0141, 0.7591, 0.7309], ["O", 0.8741, 0.9529, 0.856], ["O", 0.8632, 0.5457, 0.8565], ["O", 0.3347, 0.507, 0.9027], ["O", 0.8106, 0.9486, 0.7643], ["O", 0.6731, 0.8509, 0.6412], ["N", 0.1642, 0.3304, 0.645], ["O", 0.1848, 0.0768, 0.844], ["La", 0.8807, 0.5348, 0.7981], ["O", 0.0103, 0.4989, 0.9639], ["La", 0.7512, 0.1133, 0.7966], ["La", 0.2009, 0.0324, 0.6765], ["O", 0.3, 0.4198, 0.7716], ["Hf", 0.1477, 0.9581, 0.9359], ["La", 0.8759, 0.5342, 0.9324], ["La", 0.4901, 0.3933, 0.7364], ["O", 0.6715, 0.322, 0.9598], ["O", 0.5039, 0.5045, 0.6414], ["O", 0.3483, 0.7881, 0.7715], ["O", 0.7513, 0.3046, 0.7658], ["O", 0.3856, 0.7622, 0.8597], ["O", 0.8124, 0.6687, 0.7534], ["Hf", 0.3333, 0.7984, 0.8156], ["O", 0.0168, 0.5805, 0.7526], ["O", 0.1593, 0.828, 0.6416], ["N", 0.4268, 0.4114, 0.8398], ["O", 0.3147, 0.1445, 0.9614], ["Hf", 0.3418, 0.4986, 0.6642], ["O", 0.3235, 0.6644, 0.6429], ["Hf", 0.1439, 0.685, 0.6734], ["N", 0.9512, 0.8921, 0.7063], ["O", 0.1182, 0.7427, 0.819], ["O", 0.6102, 0.8939, 0.9032]]}, "definitions": "The barrier for holes is the channel's valence edge less the insulator's, and that for electrons is the insulator's conduction edge less the channel's. By our own rule, the glass's valence edge passes over one filled level for every 20 anions, which in oxides usually puts it 0.2 to 0.7 eV under the highest, and with nitrogen can put it further. Its conduction edge passes over up to as many empty levels that are spread over fewer than ten atoms.", "run_times": ["r²SCAN and HSE06 on the channel's crystal (8 atoms): 8 s on 16 vCPUs (Intel Xeon).", "melt, quench and vibrations of the glass with PET-MAD, 6 runs (96 atoms): 1,494 to 1,946 s each on 4 vCPUs (AMD EPYC).", "r²SCAN relaxation of the glass in the DFT code, 6 runs (96 atoms): 214 to 1,687 s each on 16 vCPUs (Intel Xeon).", "levels of the glass in the DFT code, once with HSE06 and twice with dielectric-dependent PBE0, 6 runs (96 atoms): 735 to 1,010 s each on 16 vCPUs (Intel Xeon).", "melt and quench of the insulator on the channel with PET-MAD, 10 runs (270 atoms): 525 to 1,299 s each on 16 vCPUs (AMD EPYC, Intel Xeon).", "r²SCAN relaxation of the stack in the DFT code, 10 runs (366 atoms): 244 to 863 s each on 16 vCPUs (Intel Xeon)."]}